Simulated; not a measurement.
{"formula": "GaTa4Te4Se4", "space_group": "F-43m", "property": "shifts of the vibrations at Γ with pressure", "method": {"name": "harmonic modes at Γ, from force constants by displacements in r²SCAN+rVV10, in cells with 2% less and more volume, with the shape and atoms relaxed, in the same magnetic order", "program": "The DFT code, with our own scripts for the modes and their slopes", "known_error": "In our only test on a metal, Sb, the slope was nearly twice the measured one, while in 14 insulators without moments, half of 62 measured slopes, all under 10 cm⁻¹ per GPa, were met within 0.4."}, "notes": ["A Grüneisen parameter is −d ln ν/d ln V, and a slope is that times the frequency over the bulk modulus, both at zero pressure and 0 K.", "A line whose frequency is imaginary or zero is given no shift.", "In our tests, two codes' Grüneisen parameters differed by up to 0.15 for lines above 170 cm⁻¹, and mostly by up to 0.4 for those from 90 to 150, and none under 90 was compared. For a line near 90 cm⁻¹ that pressure softens fast, they were −5.9 and −4.4.", "A negative frequency is an imaginary one.", "The k-points can move a metal's low modes far: in our tests a denser mesh raised one by half in one metal, and made a large imaginary one real in another.", "The values leave out spin–orbit coupling."], "caution": "Some of these results are doubtful; see the notes after them.", "structure": {"cell": {"a": 10.897}, "sites": [["Ga", "4a", 0, 0, 0], ["Ta", "16e", 0.4025, 0.4025, 0.4025], ["Te", "16e", 0.136, 0.136, 0.136], ["Se", "16e", 0.6311, 0.6311, 0.6311]], "relaxed_in": "r²SCAN+rVV10", "starting_structure": "a calculated one from the Materials Project"}, "values": {"highest_mode_slope_cm-1_per_GPa": null, "highest_mode_gruneisen_parameter": null, "least_gruneisen_parameter_of_modes_from_50_cm-1": null, "modes": [{"frequency_cm-1": -478, "symmetry": "T2", "allowed_in": "Raman and infrared", "gruneisen_parameter": null, "slope_cm-1_per_GPa": null, "kinetic_energy_and_motion": "Ta 71%, Se 29%"}, {"frequency_cm-1": -244, "symmetry": "E", "allowed_in": "Raman", "gruneisen_parameter": null, "slope_cm-1_per_GPa": null, "kinetic_energy_and_motion": "Ta 95%"}, {"frequency_cm-1": 76, "symmetry": "T1", "allowed_in": "neither Raman nor infrared", "gruneisen_parameter": null, "slope_cm-1_per_GPa": null, "kinetic_energy_and_motion": "Ta 51%, Se 35%"}, {"frequency_cm-1": 90, "symmetry": "T2", "allowed_in": "Raman and infrared", "gruneisen_parameter": null, "slope_cm-1_per_GPa": null, "kinetic_energy_and_motion": "Te 53%, Ga 28%"}, {"frequency_cm-1": 113, "symmetry": "T1", "allowed_in": "neither Raman nor infrared", "gruneisen_parameter": null, "slope_cm-1_per_GPa": null, "kinetic_energy_and_motion": "Te 84%"}, {"frequency_cm-1": 123, "symmetry": "E", "allowed_in": "Raman", "gruneisen_parameter": null, "slope_cm-1_per_GPa": null, "kinetic_energy_and_motion": "Te 95%"}, {"frequency_cm-1": 140, "symmetry": "T2", "allowed_in": "Raman and infrared", "gruneisen_parameter": null, "slope_cm-1_per_GPa": null, "kinetic_energy_and_motion": "Te 81%"}, {"frequency_cm-1": 172, "symmetry": "A1", "allowed_in": "Raman", "gruneisen_parameter": null, "slope_cm-1_per_GPa": null, "kinetic_energy_and_motion": "Ta 67%, Te 18%"}, {"frequency_cm-1": 184, "symmetry": "T1", "allowed_in": "neither Raman nor infrared", "gruneisen_parameter": null, "slope_cm-1_per_GPa": null, "kinetic_energy_and_motion": "Se 52%, Ta 46%; stretches Ta–Se"}, {"frequency_cm-1": 187, "symmetry": "E", "allowed_in": "Raman", "gruneisen_parameter": null, "slope_cm-1_per_GPa": null, "kinetic_energy_and_motion": "Se 90%; stretches Ta–Se"}, {"frequency_cm-1": 189, "symmetry": "A1", "allowed_in": "Raman", "gruneisen_parameter": null, "slope_cm-1_per_GPa": null, "kinetic_energy_and_motion": "Te 82%, Ta 16%"}, {"frequency_cm-1": 189, "symmetry": "T2", "allowed_in": "Raman and infrared", "gruneisen_parameter": null, "slope_cm-1_per_GPa": null, "kinetic_energy_and_motion": "Se 64%, Ta 36%; stretches Ta–Se"}, {"frequency_cm-1": 229, "symmetry": "T2", "allowed_in": "Raman and infrared", "gruneisen_parameter": null, "slope_cm-1_per_GPa": null, "kinetic_energy_and_motion": "Ga 66%, Te 33%; stretches Ga–Te"}, {"frequency_cm-1": 255, "symmetry": "A1", "allowed_in": "Raman", "gruneisen_parameter": null, "slope_cm-1_per_GPa": null, "kinetic_energy_and_motion": "Se 83%, Ta 17%; stretches Ta–Se"}, {"frequency_cm-1": 266, "symmetry": "T2", "allowed_in": "Raman and infrared", "gruneisen_parameter": null, "slope_cm-1_per_GPa": null, "kinetic_energy_and_motion": "Se 75%, Ta 24%; stretches Ta–Se"}], "bulk_modulus_GPa": 67}, "ground_state": {"method": "r²SCAN+rVV10", "program": "dft", "energy_above_hull_meV_per_atom": 0, "magnetic_order": "ferromagnetic", "kind_of_order_is_decided_in_this_method": false}, "notes_on_the_results": {"notes": ["In frozen waves, with the same functional and other k-points, the mode nearest to the one at 478i cm⁻¹ lies at 217i, so that frequency is doubtful.", "In frozen waves, with the same functional and other k-points, the mode nearest to the one at 244i cm⁻¹ lies at 217i, so that frequency is doubtful.", "If it's really a metal, free electrons largely hide the infrared lines.", "Unless it comes from the unevenness of this run's forces, an imaginary frequency means that in r²SCAN+rVV10 the crystal would distort along that vibration. Moving the atoms along the vibration at 478i cm⁻¹ would lower the space group to R3m or Imm2, or further, depending on how its components are combined.", "No shift counts as a value, since the structure comes out unstable.", "In at least one of the cells the forces are far from proportional to the displacements, so these figures are rough.", "Its harmonic spectrum, by frozen waves, has a mode of 217i cm⁻¹ at Γ, so the crystal may distort at 0 K, and all of this is for the undistorted structure. r²SCAN can invent an imaginary mode in a magnetic metal: in our test it gave a stable ferromagnet (hcp Co) a large one, in two programs. But 13% of the modes in its spectrum are imaginary, against 1% in that test.", "The remaining notes are on the crystal's structure and ground state.", "The magnetic order is undecided, since the lowest states are too close to rank with confidence. DFT often gives a metal weak moments that the real one lacks, so this one's may not be real.", "The ground state's Fermi level lies about 0.3 eV above a gap of about 0.4 eV, with 1 electron between them for every 13 atoms."]}, "run_times": {"this_property": ["r²SCAN+rVV10 relaxation in a fixed cell, 3 runs (13 atoms, 7×7×7 k-mesh, spin-polarised): from 30 s (3 steps) to 44 s (4 steps) on 16 vCPUs (AMD EPYC), summing to 1.9 min.", "r²SCAN+rVV10 finite-difference Γ-point phonons with their ground state, 3 runs (13 atoms, 7×7×7 k-mesh, spin-polarised): 47 min to 2.0 h each on 16 vCPUs (AMD EPYC), summing to 4.0 h.", "Together these used 65 vCPU-hours."]}}